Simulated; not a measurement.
{"property": "adsorption energy", "adsorbate": "BCl3", "adsorbate_name": "boron trichloride", "adsorbate_formula": "BCl3", "surface": "bare TiC(100)", "series": ["Adsorption of BCl3 on the bare (100) faces of cubic nitrides and carbides, changing the compound"], "definition": "The energy of the slab with one adsorbate, less those of the relaxed clean slab and the free adsorbate, so that a negative one means binding. It has no zero-point, thermal or spin–orbit term.", "method": "Plane-wave PAW DFT, with a dipole correction and Gaussian smearing of 0.2 eV, extrapolated to none. r²SCAN+rVV10 relaxed the slabs at a cutoff of 570 eV with a shifted 2×2 mesh, and their energies are single points with a Γ-centred 3×3 mesh. rev-vdW-DF2 and vdW-DF2 each relaxed the lowest structure and its references again, with no search of its own (so a looser form may be lower in it) and with the slab scaled to its own lattice, at 510 eV (570 for vdW-DF2). The free adsorbate is in a box, at Γ with 0.01 eV of smearing. The DFT code's cutoffs are the middle of a smooth edge, and its single points have its search for lower electronic states. The slab's runs have no spin.", "slab": "The slab was cut from the bulk crystal, with 4 atomic layers. The lowest 2 are held at the bulk's places. Its cell has 52 Ti and 52 C, and one adsorbate on one side, which is 0.82 per nm².", "search": "The learned potential PET-MAD with D3 and another learned potential proposed poses from 208 starts and 48 further moves. DFT took a few steps in 5 trials, and went on to relax 1. The search was for the whole molecule, and didn't look for its reactions, whose products may lie much lower. Starts were put in contact, so a barrier may lie between the gas and a structure here.", "known_errors": "Against 5 measured energies of small molecules on RuO₂, IrO₂ and TiN, r²SCAN+rVV10 failed our check. It missed them by 0.47 eV on average (41% of their mean), mostly binding too strongly. The other methods' errors in the energies were 31% in rev-vdW-DF2, 17% in vdW-DF2 and 36% in RPBE. None of those adsorbates had B or Cl. Against the RPA on its own structures, on Cu, Ru, Mo and TiN, r²SCAN+rVV10 bound molecules more strongly by 0.42 eV on average (44%, in 38 cases), and atoms and radicals by 0.45 eV (12%, in 17). rev-vdW-DF2 did so by 21% and 13%. In 70 random cases, two searches that were at least as thorough as this one differed by over 0.05 eV in five (by up to 1.2 eV, or about 50%), and in a sixth only one of them found a minimum with the molecule whole. So a lower structure is missed in a few per cent or more. In 25 cases, 1.3 to 2 times the area moved the energy by 0.02 eV on average (1%), and 0.19 at most. On ten metallic faces two more held layers moved CO's and O's energies by 0.06 eV on average (2%), and by 0.13 at most.", "adsorption_energy_eV": {"r²SCAN+rVV10": -1.95, "rev-vdW-DF2": -1.78, "vdW-DF2": -1.26}, "agreement": "The 3 functionals agree on the sign. They span 0.69 eV, or 35% of r²SCAN+rVV10's value.", "log10_of_the_desorption_rate_per_s": {"about": "Only an estimate, which takes the binding energy for the barrier. Its prefactor of 1e16 per second is assumed, and could be off by two or three powers of ten. Each 0.1 eV of error in the energy is about another, and r²SCAN+rVV10 mostly binds too strongly, so the true rate is probably higher, and may lie outside the range. A reaction may come first.", "150 °C": {"r²SCAN+rVV10": -7, "range_over_the_functionals": [-7, 1]}, "300 °C": {"r²SCAN+rVV10": -1, "range_over_the_functionals": [-1, 5]}}, "in_r²SCAN+rVV10": {"geometry": {"about": "A bond here is a distance within 0.4 Å of the sum of two covalent radii, or 0.3 Å with H.", "binding": "3 of its Cl are each bonded to 1 Ti of the surface; its B is bonded to 1 C of the surface.", "bonds_to_the_surface": {"adsorbate Cl (which had bonds to 1 B) to surface Ti (which had 5 C among its neighbours)": {"ang": [2.47, 2.69, 2.69], "bond_index_ICOBI": [0.34, 0.23, 0.23]}, "adsorbate B (which had bonds to 3 Cl) to surface C (which had bonds to 5 Ti)": {"ang": [1.6], "bond_index_ICOBI": [1.01]}}, "height_of_its_lowest_B_over_the_outermost_C_and_Ti_ang": 1.78, "its_most_changed_bonds_free_and_adsorbed_ang": {"B–Cl": [[1.739, 1.965], [1.739, 1.9], [1.739, 1.9]]}, "angles_free_and_adsorbed_deg": {"at its bonded B": [[120.0, 120.0, 120.0], [100.9, 101.0, 111.2]]}, "largest_move_in_the_slab_but_for_H_ang": {"C": 0.14}, "shortest_distance_to_its_periodic_images_ang": 7.96}, "parts_of_the_energy_eV": {"straining_the_slab": 0.3, "straining_the_adsorbate": 2.75, "joining_the_two_in_those_shapes": -5.0}, "rVV10's_term_within_the_whole_eV": -0.46, "bader_charges_e": {"net_on_the_adsorbate's_atoms": -0.14, "at_its_closest_bonds_before_and_after": {"adsorbate B (which had bonds to 3 Cl)": [2.12, 1.93], "surface C (which had bonds to 5 Ti)": [-1.74, -2.08], "adsorbate Cl (which had bonds to 1 B)": [-0.71, -0.67], "surface Ti (which had 5 C among its neighbours)": [1.78, 1.82]}}, "dipole_of_the_free_adsorbate_debye": 0.0, "work_function_clean_and_covered_eV": [4.51, 5.04], "d_band_centre_of_the_clean_site_from_the_fermi_level_eV": {"Ti": 1.78}, "vibrations": {"about": "Harmonic and unscaled. The slab is fixed but for atoms bonded to the adsorbate (unless 6.5 or more times as heavy as their partner), so some modes are partly the slab's. The zero-point change is with all of it fixed. The adsorbed list has only modes with over 12% of their kinetic energy on the adsorbate. Modes against the surface are rough, and those under 100 cm⁻¹ aren't listed.", "free_per_cm": [956, 953, 471, 455, 254, 254], "adsorbed_per_cm": [857, 632, 604, 551, 526, 462, 315, 296, 267, 260, 253, 243, 226, 199, 180, 155], "change_of_zero_point_energy_on_adsorption_eV": 0.01}, "structure": {"about": "In Å, from the slab's nearest atom, with z along the outward normal.", "cell_ang": [[11.016, 0.0, 0.0], [0.0, 11.016, 0.0], [0.0, 0.0, 28.0]], "adsorbate": ["B -0.04 0.20 1.59", "Cl -1.44 -0.79 2.41", "Cl -0.40 2.00 2.29", "Cl 1.63 -0.17 2.40"], "nearest_atoms_of_the_slab": ["C 0.00 0.00 0.00", "Ti -0.43 2.15 -0.18", "Ti 2.17 0.40 -0.17", "Ti -2.16 -0.47 -0.17", "Ti 0.44 -2.20 -0.25", "C 2.57 -1.76 -0.19", "C -1.70 -2.61 -0.19", "C 1.73 2.54 -0.17", "C -2.57 1.68 -0.17", "C -0.85 4.23 -0.17", "C 4.25 0.81 -0.14", "C -4.24 -0.89 -0.14"]}}, "as_the_other_functionals_relaxed_it": {"rev-vdW-DF2": {"lattice_longer_by_percent": 0.0, "bond_from_its_Cl_to_Ti_ang": 2.48}, "vdW-DF2": {"lattice_longer_by_percent": 2.0, "bond_from_its_Cl_to_Ti_ang": 2.52}}, "orbital_levels_from_the_vacuum_eV": {"about": "An empty level within 1.2 eV of the vacuum is left out.", "r²SCAN+rVV10": {"free_adsorbate": {"highest_filled": -8.0, "lowest_empty": -2.4}}}, "runs_below": "They are those on the slab with its adsorbate, and any that ran out of memory. The references' had like inputs, and are left out with their warnings. The first steps were stopped after six on purpose, which the DFT code can call a failure.", "run_times": ["relaxations with a learned potential, and not DFT (108 atoms): 22 s on one shared H100.", "search for poses with the learned potential PET-MAD-S 1.6.0 and D3 (108 atoms): 699 s on 16 vCPUs (Intel Xeon).", "r²SCAN+rVV10 first steps from several poses in the DFT code, 2 runs (108 atoms): 870 to 3,591 s each on 8 vCPUs (Intel Xeon).", "r²SCAN+rVV10 forces at displaced structures, for vibrations, in the DFT code (108 atoms): 9,269 s on 8 vCPUs (Intel Xeon).", "r²SCAN+rVV10 single point (108 atoms): 951 s on 16 vCPUs (Intel Xeon).", "rev-vdW-DF2 relaxation (108 atoms): 145 s on 8 vCPUs (Intel Xeon).", "rev-vdW-DF2 single point (108 atoms): 83 s on 16 vCPUs (AMD EPYC).", "vdW-DF2 relaxation (108 atoms): 506 s on 8 vCPUs (Intel Xeon).", "vdW-DF2 single point (108 atoms): 105 s on 16 vCPUs (AMD EPYC).", "run in the DFT code that needed more memory: 390 s on 8 vCPUs (AMD EPYC)."]}